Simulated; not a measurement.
{"formula": "CuBr", "space_group": "F-43m", "property": "the optical frequencies, with the atoms that move in each", "method": {"name": "lattice dynamics at Γ, starting from the crystal as relaxed in HSE06+D3", "program": "our DFT code", "run_in": "HSE06+D3", "as_run": ["Our DFT code calculated the vibrations at Γ by perturbation theory in HSE06+D3, for the relaxed crystal."], "in_general": "The harmonic frequencies at the zone centre of the primitive cell are calculated in the ground state's own method and magnetic order, for a metal or an insulator. They leave out the longitudinal shift, anharmonicity and the rest of the zone, so they can't show that a crystal is stable. Against 15 or more crystals' measurements, r²SCAN's and HSE06's highest frequency was typically 2 or 3% off, more if soft. Our DFT code gives the force constants, or VASP the forces on displaced atoms, from which our own scripts take them. The scripts impose the crystal's symmetry and the acoustic sum rule, and find the modes."}, "notes": ["Our DFT code calculated the vibrations at Γ by perturbation theory in HSE06+D3, for the relaxed crystal."], "values": {"lowest_optical_vibration_at_Γ_in_cm⁻¹": 149, "highest_vibration_at_Γ_without_the_longitudinal_shift_in_cm⁻¹": 149}, "structure": {"cell": {"a": 5.621}, "sites": [["Cu", "4a", 0, 0, 0], ["Br", "4c", 0.25, 0.25, 0.25]], "relaxed_in": "HSE06+D3", "starting_structure": "a measured one from the Crystallography Open Database"}, "notes_on_the_results": {"notes": ["Optical vibrations at Γ in cm⁻¹: 149 (×3). Its kinetic energy is 56% Cu and 44% Br. In a polar crystal these are the transverse frequencies.", "Each element's frequency in cm⁻¹, if one of its atoms moved in every primitive cell, all in step, with the other atoms held, as a root mean square over sites and directions: Cu 111 and Br 99. That leaves out the forces between an atom and its own copies, the nearest 4.0 Å away, so an atom that moved alone could be far faster. The root mean square of all the frequencies at Γ, with the three acoustic ones as zero, is 105 cm⁻¹."]}, "run_times": {"this_calculation": ["Our DFT code, HSE06+D3 DFPT Γ-point phonons with their ground state (2 atoms, 8×8×8 k-mesh): 52 s on 16 vCPUs (Intel Xeon)."]}}